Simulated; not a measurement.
{"formula": "Ag(BF4)F", "space_group": "P4/n", "property": "orbital make-up of the electronic states", "method": {"name": "r²SCAN, with Löwdin's projections of the states", "program": "our DFT code", "known_error": "In our tests on 61 crystals, our DFT code and VASP agreed within 0.05 eV on a centre and 1 point on a share nine times in ten, but another choice of orbitals often changes a share by 10 to 60% of itself, and typically moves a centre by 0.1 eV, or by 0.3 for an early metal's d and 0.7 for a metal's p."}, "notes": ["Our DFT code projects the states on free atoms' orbitals, made orthogonal by Löwdin's method, and our own script averages over energy, so counts and shares are approximate.", "A shell's centre is the mean energy of the middle 80% of its filled states, over all its element's atoms, and its marks are the means around their 10% and 90% points. Its count includes its share of the bonds, so a formally empty shell has one too.", "What a shell has below the lowest energy that is counted, as in the 2s bands of N, O and F, is left out, so its count can be short.", "Energies are from the valence-band top, and states are counted down to −12 eV. A shell may have gaps between its marks, so its centre is a mean and needn't be a level. Weight in a distant band can pull a mark far out, and the centre too.", "The shares of the highest filled and the lowest empty state are means over any states that are degenerate with them. Those within 0.3 eV can differ, since a flatter band nearby can outweigh that state.", "The rest of the states lies in shells that aren't named, such as most elements' outer s, or in no orbital, as between the atoms. Most metals' empty p shells aren't projected on, so their neighbours' counts and shares take in part of that weight.", "The remaining notes are on the crystal's structure and ground state.", "r²SCAN can choose the wrong magnetic order, or give one to a crystal that really has none."], "caution": "The crystal's structure or ground state is in some doubt; see the notes after the results.", "structure": {"origin_choice": 2, "cell": {"a": 6.624, "c": 4.031}, "sites": [["Ag", "2c", 0.25, 0.25, 0.1817], ["B", "2a", 0.25, 0.75, 0], ["F", "2c", 0.25, 0.25, 0.6818], ["F", "8g", 0.0943, 0.6729, 0.801]], "relaxed_in": "r²SCAN", "starting_structure": "a measured one from the Crystallography Open Database"}, "values": {"filled_shells": {"Ag 4d": {"electrons_per_atom": 9.3, "centre_eV": -1.89, "lower_mark_eV": -4.5, "upper_mark_eV": -0.4}, "B 2p": {"electrons_per_atom": 0.8, "centre_eV": -5.78, "lower_mark_eV": -6.1, "upper_mark_eV": -4.2}, "F 2p": {"electrons_per_atom": 5.6, "centre_eV": -3.4, "lower_mark_eV": -6.3, "upper_mark_eV": -1.3}}, "shares_within_0.3_eV_of_the_valence_band_top_percent": {"Ag 4d": 61, "F 2p": 37, "the rest": 2}, "shares_within_0.3_eV_of_the_conduction_band_bottom_percent": {"Ag 4d": 61, "F 2p": 33, "the rest": 6}, "shares_of_the_highest_filled_state_percent": {"Ag 4d": 52, "F 2p": 44, "the rest": 3}, "shares_of_the_lowest_empty_state_percent": {"Ag 4d": 64, "F 2p": 30, "the rest": 5}}, "ground_state": {"method": "r²SCAN", "program": "our DFT code", "energy_above_hull_meV_per_atom": 0, "magnetic_order": "antiferromagnetic"}, "notes_on_the_results": {"notes": ["The remaining notes are on the crystal's structure and ground state.", "Without a U, the gap in r²SCAN of a compound with moments on an open d shell can be several times too narrow."]}, "run_times": {"this_property": ["Our DFT code, r²SCAN single point with density of states (28 atoms, 4×4×4 k-mesh, 576-point k-mesh for the density of states, spin-polarised): 76 s on 16 vCPUs (AMD EPYC)."]}}